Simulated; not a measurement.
{"formula": "NH4CdPO4·H2O", "space_group": "Pnma", "property": "effective masses", "method": {"name": "r²SCAN+rVV10 without spin–orbit coupling or phonons, as the bare bands' conductivity masses, averaged over each edge's carriers at 300 K", "program": "The DFT code and BoltzTraP2 26.3.1", "known_error": "We have no test on bands as narrow as its holes', whose masses depend strongly on the functional, and whose real carriers often hop as small polarons, while in our tests the electrons' masses of 12 semiconductors were 8% off HSE06's."}, "notes": ["The layers lie in the bc plane.", "A carrier's mass is the harmonic mean over directions.", "The distance to the next band is the least at one k-point, among the states within 0.1 eV of the edge.", "Values are capped at 50 mₑ. A heavier mass is only rough, and the interpolation's noise can make it far too light.", "Coordinates of k are in the reciprocal axes of the conventional cell.", "The remaining notes are on the crystal's structure and ground state.", "The gap in r²SCAN+rVV10 is typically 20 to 30% too narrow, by our tests."], "structure": {"cell": {"a": 17.821, "b": 5.782, "c": 4.915}, "sites": [["N", "4c", 0.0131, 0.25, 0.247], ["H", "4c", 0.4816, 0.25, 0.0735], ["H", "4c", 0.4791, 0.25, 0.4261], ["H", "8d", 0.0456, 0.1034, 0.2451], ["H", "8d", 0.1479, 0.1161, 0.8212], ["Cd", "4c", 0.235, 0.25, 0.3682], ["P", "4c", 0.3547, 0.25, 0.79], ["O", "4c", 0.1412, 0.25, 0.7015], ["O", "4c", 0.335, 0.25, 0.0905], ["O", "4c", 0.4404, 0.25, 0.7521], ["O", "8d", 0.1796, 0.5356, 0.141]], "relaxed_in": "r²SCAN+rVV10", "starting_structure": "a calculated one from the Materials Project"}, "values": {"electron_mass_mₑ": 0.51, "electron_masses_by_direction_mₑ": {"along b": 0.47, "along c": 0.49, "along a": 0.56}, "electron_mass_within_layers_mₑ": 0.48, "electron_density_of_states_mass_mₑ": 0.5, "effective_density_of_conduction_states_at_300_K_per_cm3": 8.9e+18, "conduction_bottom_at": "Γ", "distance_to_the_next_conduction_band_eV": 0.22, "hole_mass_mₑ": 3.4, "hole_masses_by_direction_mₑ": {"along b": 1.4, "along c": 7.5, "along a": "over 50"}, "hole_mass_within_layers_mₑ": 2.3, "hole_density_of_states_mass_mₑ": 8.9, "effective_density_of_valence_states_at_300_K_per_cm3": 6.7e+20, "valence_top_at": "near k = (0, 0, 0.25)", "distance_to_the_next_valence_band_eV": 0.0}, "ground_state": {"method": "r²SCAN+rVV10", "program": "dft", "energy_above_hull_meV_per_atom": 0, "magnetic_order": "none"}, "notes_on_the_results": {"notes": ["Holes, whose edge lies at a point near k = (0, 0, 0.25): 1.35 mₑ along b, 7.49 along c and 500 along a, with a harmonic mean of 3.43. Within the layers the mass runs from 1.35 mₑ along b to 7.49 along c, with a harmonic mean of 2.29. Their density-of-states mass, with all bands and valleys, is 8.94 mₑ. Two bands meet at the edge, to within 5 meV."]}, "run_times": {"this_property": ["r²SCAN+rVV10 single point with band energies, 7 runs (56 atoms, 18 k-points): from 6 s (bands at 1 k-point) to 78 s (bands at 320 k-points) on 16 vCPUs, summing to 4.3 min.", "BoltzTraP2, band interpolation and Boltzmann transport (56 atoms, 10 bands, 354 irreducible k-points): 10 s on 4 vCPUs (AMD EPYC).", "Together these used 70 vCPU-minutes."]}}